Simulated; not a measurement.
{"material": "amorphous Si₃N₄", "defect": "As in place of N", "method": "These results are calculated by density functional theory, in the hybrid HSE06 unless a key names another functional. The film is modelled by 6 periodic cells, with no surface, which were chosen from 32 for a low energy, a wide gap and few dangling bonds. First learned NEP potentials quenched them from the melt at about 20 K/ps and a chosen density, with springs against gas molecules, and the learned PET-MAD-S 1.6 annealed those. r²SCAN then aged each by keeping whichever of over 100 local disturbances lowered it, and r²SCAN+rVV10 relaxed it to zero stress. Plain r²SCAN then relaxed its atoms once more. Each site is a random N atom of a cell. The film only relaxes about the defect, and isn't melted or annealed with it, so an impurity that was there during growth may be bonded otherwise. Our plane-wave PAW DFT code relaxed each charge at fixed volume and spin, first in r²SCAN (500 eV) from distorted starts and from the neighbouring charges' structures, and then in HSE06 (450 eV) from the best of those, at Γ. Spin–orbit coupling and zero-point motion are left out. Charged cells have Kumagai and Oba's correction, and vertical levels that of Gake et al., both in our own code, with the film's dielectric constants from perturbation theory in r²SCAN, at Γ in one to three of its cells.", "known_error": "In our tests, mostly on vacancies, H and main-group guests in oxides and nitrides, a site's thermodynamic level in HSE06 moved by 0.05 eV in VASP at the same structures (root mean square), by 0.2 in a cell four times as large, and by 0.2 with 60% more starts, which moved a mean of six sites by 0.1. Most hardly moved, and a few by 1 eV or more. Those starts moved HSE06's vertical levels by 0.4 eV, and formation energies in both HSE06 and r²SCAN by 0.2, apart from two sites in Si₃N₄. Where we compared them, HSE06's gaps of such cells lay from about 1.5 eV under measured ones (SiO₂ and AlN) to about 1 over (Nb₂O₅), so whether a level near an edge is in a real film's gap isn't settled.", "check_against_measurements": "We found no measured level of an identified defect in an amorphous nitride. In HSE06, eleven vertical levels in amorphous oxides were 0.9 eV from measured absorption, photoemission and detrapping energies (root mean square), which misses our bar of 0.6, though an absorption also has the attraction that these leave out. The error in a change was 1.2 eV, against 2.1 for predicting none. HSE06's thermodynamic levels in two silicate glasses failed against redox potentials in melts: under 80% of pairs were in order, and changes were worse than predicting none. A melt compensates each charge and these cells don't, and the errors follow the defect's charge, by about 1 eV for each unit.", "warnings": ["Some of these results are doubtful; see the notes after them."], "definitions": "A level is the Fermi level at which two relaxed charges are equal in energy, whatever barrier lies between them. A vertical level keeps the atoms of its first charge, and has no attraction between electron and hole. Each method's edges are its own highest filled and lowest empty levels of the same cell with nothing added. They can be tail states, and they and the film's own traps can lie on the miscoordinated atoms that a fast quench leaves. U is the level at which a charge gains an electron less that at which it loses one. It is given only at sites where every carrier is on or beside the defect, so its mean needn't be the difference of the mean levels. A carrier counts as spread if under about half of it lies in a sphere of 15 atoms' volume. So small a cell can't hold a shallow, hydrogen-like state. A state with no unpaired electron is spin-restricted. Each method has its own state of each charge, which is the lowest that it found, except that one with a spread carrier has to be 0.7 eV lower to count, and one with a carrier trapped elsewhere 0.5 eV. Charges that weren't tried can be lower, as the film itself can trap further carriers. A bond is any contact within 0.45 Å of the covalent radii's sum that no third atom bridges at over 80°. Formation energies have the Fermi level at the method's own valence edge, and exchange atoms with black As and N₂ molecules. They leave out what the glass itself gained, where undoing the defect shows a gain. An atom's spin or share is that in its Voronoi cell.", "charges_tried": ["+1", "0", "−1"], "site": "6 of 6", "place_angstrom": [4.73, 4.79, 3.91], "bonds_of_the_N_that_was_there_in_r2scan": "Si at 1.76, Si at 1.76, Si at 1.80, Si at 2.06 Å", "the_host_cells_atoms_by_number_of_bonds_in_r2scan": {"N": {"2": 1, "3": 60, "4": 3}, "Si": {"4": 46, "5": 2}}, "structure_before_relaxing_made_from_the_r2scan_host": {"lattice_angstrom": [[10.866, -0.088, 0.295], [-0.088, 10.494, 0.04], [0.295, 0.04, 10.724]], "positions_angstrom": {"N1": [0.56, 8.47, 8.02], "N2": [6.77, 1.31, 4.65], "N3": [5.46, 4.02, 6.15], "N4": [11.08, 0.32, 6.67], "N5": [6.6, 5.44, 7.87], "N6": [0.58, 2.93, 6.94], "N7": [1.44, 10.17, 0.39], "N8": [7.88, 6.0, 10.3], "N9": [8.5, 2.17, 2.71], "N10": [9.16, 0.1, 4.57], "N11": [7.4, 5.54, 5.11], "N12": [8.8, 4.0, 6.97], "N13": [10.14, 1.67, 0.5], "N14": [2.56, 9.46, 6.2], "N15": [0.53, 8.18, 5.36], "N16": [10.78, 8.97, 2.85], "N17": [2.85, 3.93, 5.92], "N18": [7.27, 5.29, 2.46], "N19": [3.77, 9.6, 8.88], "N20": [6.74, 8.08, 8.52], "N21": [9.9, 2.83, 4.82], "N22": [2.49, 5.02, 10.79], "N23": [3.82, 8.86, 0.98], "N24": [2.73, 0.16, 2.77], "N25": [8.17, 10.1, 2.03], "N26": [4.64, 6.51, 2.17], "N27": [5.17, 9.72, 3.69], "N28": [9.37, 2.07, 8.68], "N29": [5.74, 4.02, 1.01], "N30": [5.74, 1.39, 2.04], "N31": [5.2, 10.49, 7.02], "N32": [3.22, 2.82, 1.86], "N33": [2.08, 2.42, 10.16], "N34": [2.97, 1.57, 7.5], "N35": [4.16, 4.04, 8.75], "N36": [0.48, 3.46, 2.01], "N37": [10.99, 0.88, 2.86], "N38": [0.36, 0.39, 8.91], "N39": [8.87, 3.8, 0.54], "N40": [10.94, 6.4, 10.22], "N41": [3.0, 8.14, 3.52], "N42": [2.31, 6.0, 8.01], "N43": [2.71, 6.46, 5.18], "N44": [5.19, 7.09, 4.96], "N45": [8.89, 6.88, 6.83], "N46": [2.33, 7.55, 10.11], "N47": [9.02, 7.32, 1.6], "N48": [9.65, 6.61, 4.09], "N49": [7.03, 9.1, 5.88], "N50": [7.68, 1.71, 10.8], "N51": [6.64, 2.66, 8.36], "N52": [9.05, 9.47, 7.54], "N53": [0.88, 6.53, 1.98], "N54": [0.31, 5.39, 5.89], "N55": [9.08, 8.6, 9.98], "N56": [6.46, 8.27, 0.68], "N57": [6.57, 10.36, 9.38], "N58": [4.82, 1.87, 10.21], "N59": [4.96, 6.52, 9.99], "N60": [7.26, 7.85, 3.43], "N61": [4.25, 1.96, 4.33], "N62": [1.7, 2.18, 4.42], "N63": [8.2, 1.24, 6.52], "Si64": [0.89, 9.34, 6.56], "Si65": [2.95, 9.13, 10.43], "Si66": [10.32, 6.74, 5.67], "Si67": [1.88, 3.47, 0.88], "Si68": [6.73, 0.32, 6.06], "Si69": [2.07, 5.41, 6.33], "Si70": [3.76, 9.37, 2.68], "Si71": [5.75, 5.49, 5.22], "Si72": [10.85, 1.45, 8.01], "Si73": [4.27, 3.53, 5.05], "Si74": [6.41, 1.53, 9.67], "Si75": [9.79, 2.87, 1.7], "Si76": [5.62, 3.99, 7.84], "Si77": [1.17, 6.35, 0.41], "Si78": [3.48, 2.45, 9.13], "Si79": [1.11, 10.22, 2.11], "Si80": [9.62, 10.22, 3.07], "Si81": [3.46, 5.54, 9.41], "Si82": [9.39, 6.96, 10.65], "Si83": [1.24, 7.14, 8.8], "Si84": [5.44, 9.52, 8.44], "Si85": [6.53, 6.42, 9.26], "Si86": [8.01, 6.3, 3.68], "Si87": [8.48, 1.75, 4.43], "Si88": [5.54, 5.07, 2.37], "Si89": [2.92, 1.78, 3.28], "Si90": [7.44, 4.7, 0.83], "Si91": [7.69, 8.43, 1.91], "Si92": [6.12, 8.46, 4.52], "Si93": [4.84, 7.47, 0.77], "Si94": [11.19, 2.34, 3.77], "Si95": [7.95, 5.44, 6.74], "Si96": [9.18, 2.37, 10.31], "Si97": [10.43, 7.3, 2.68], "Si98": [4.79, 2.54, 1.08], "Si99": [10.35, 3.78, 6.24], "Si100": [3.87, 6.66, 3.83], "Si101": [8.17, 2.56, 7.61], "Si102": [7.41, 8.99, 9.97], "Si103": [7.93, 8.29, 7.11], "Si104": [7.45, 1.14, 1.7], "Si105": [10.16, 9.35, 8.9], "Si106": [2.25, 8.09, 5.03], "Si107": [3.48, 10.44, 7.3], "Si108": [5.49, 0.96, 3.66], "Si109": [2.04, 2.47, 6.17], "Si110": [0.99, 1.05, 10.33], "Si111": [9.46, 0.06, 6.2], "As112": [4.73, 4.79, 3.91]}}, "gap_in_hse06_ev": 3.91, "gap_in_r2scan_ev": 3.02, "levels": [{"charges": "+1/0", "above_valence_edge_in_hse06_ev": 0.14, "below_conduction_edge_in_hse06_ev": 3.78, "above_valence_edge_in_r2scan_ev": -0.38}, {"charges": "0/−1", "above_valence_edge_in_hse06_ev": 2.79, "below_conduction_edge_in_hse06_ev": 1.12, "above_valence_edge_in_r2scan_ev": 2.13}], "vertical_levels": [{"from_charge": "+1", "to_charge": "0", "above_valence_edge_in_hse06_ev": 1.26, "below_conduction_edge_in_hse06_ev": 2.66}, {"from_charge": "−1", "to_charge": "0", "above_valence_edge_in_hse06_ev": 1.33, "below_conduction_edge_in_hse06_ev": 2.59}], "u_by_charge_in_hse06_ev": {"0": 2.65}, "states_in_hse06": [{"charge": "+1", "unpaired_electrons": 1, "carriers": "on or beside the defect", "lowest_of_the_charges_tried_at_fermi_levels": "below 0.14 eV", "formation_energy_in_r2scan_ev": 5.75, "correction_included_in_hse06_ev": 0.36, "bonds_of_the_added_As": "Si at 2.23, N at 2.25, Si at 2.27, Si at 2.30 Å", "atoms_with_most_spin": [{"atom": "N32", "spin": 0.31, "from_the_added_atom_angstrom": 2.3, "bonds": "Si at 1.85, Si at 1.87, Si at 1.89, As at 2.25 Å"}, {"atom": "As112", "spin": 0.22}, {"atom": "Si71", "spin": 0.11, "from_the_added_atom_angstrom": 2.9, "bonds": "N at 1.65, N at 1.69, N at 1.73 Å"}], "other_minima": [{"uncorrected_energy_over_this_in_hse06_ev": -0.19, "unpaired_electrons": 1, "carriers": "some trapped elsewhere in the film"}, {"uncorrected_energy_over_this_in_hse06_ev": 0.61, "unpaired_electrons": 1}], "unpaired_electrons_tried_in_either_method": [1], "starts": {"HSE06": 3, "r²SCAN": 12}, "largest_force_ev_per_angstrom": 0.042, "relaxed_positions_of_atoms_that_moved_over_0.15_angstrom": {"N17": [2.8, 3.89, 6.14], "N26": [4.79, 6.67, 2.16], "N29": [5.81, 4.06, 0.86], "N43": [2.72, 6.53, 5.32], "N61": [4.22, 1.77, 4.48], "Si73": [4.15, 3.35, 5.22], "Si88": [5.63, 5.18, 2.19], "Si89": [2.91, 1.68, 3.39], "As112": [3.8, 4.48, 3.32]}}, {"charge": "0", "unpaired_electrons": 0, "lowest_of_the_charges_tried_at_fermi_levels": "above 0.14 eV and below 2.79 eV", "formation_energy_in_r2scan_ev": 5.36, "bonds_of_the_added_As": "Si at 2.19, Si at 2.22, Si at 2.23, Si at 2.52 Å", "unpaired_electrons_tried_in_either_method": [0], "starts": {"HSE06": 1, "r²SCAN": 8}, "largest_force_ev_per_angstrom": 0.013, "relaxed_positions_of_atoms_that_moved_over_0.15_angstrom": {"N17": [2.81, 3.89, 6.14], "N26": [4.82, 6.68, 2.17], "N29": [5.8, 4.04, 0.85], "N43": [2.71, 6.56, 5.38], "N61": [4.21, 1.77, 4.46], "Si73": [4.18, 3.32, 5.28], "Si88": [5.64, 5.18, 2.16], "As112": [3.97, 4.57, 3.49]}}, {"charge": "−1", "unpaired_electrons": 1, "carriers": "on or beside the defect", "lowest_of_the_charges_tried_at_fermi_levels": "above 2.79 eV", "formation_energy_in_r2scan_ev": 7.49, "correction_included_in_hse06_ev": 0.04, "bonds_of_the_added_As": "Si at 2.23, Si at 2.25, Si at 2.37 Å", "shortest_new_or_shortened_unbridged_contacts_between_the_films_cations": ["Si71–Si88 at 2.52 Å"], "atoms_with_most_spin": [{"atom": "As112", "spin": 0.33}, {"atom": "Si71", "spin": 0.23, "from_the_added_atom_angstrom": 3.0, "bonds": "N at 1.67, N at 1.74, N at 1.76, Si at 2.52 Å"}, {"atom": "Si88", "spin": 0.11, "from_the_added_atom_angstrom": 2.4, "bonds": "N at 1.73, N at 1.79, N at 1.80, As at 2.37, Si at 2.52 Å"}], "unpaired_electrons_tried_in_either_method": [1], "starts": {"HSE06": 1, "r²SCAN": 12}, "largest_force_ev_per_angstrom": 0.036, "relaxed_positions_of_atoms_that_moved_over_0.15_angstrom": {"N3": [5.42, 4.04, 5.98], "N17": [2.79, 3.92, 6.15], "N26": [4.89, 6.68, 2.23], "N32": [3.18, 2.58, 1.76], "N43": [2.74, 6.62, 5.5], "Si71": [5.83, 5.39, 4.92], "Si73": [4.08, 3.49, 5.07], "Si100": [3.82, 6.72, 4.03], "As112": [3.45, 4.65, 3.25]}}], "notes_on_the_results": {"warnings": ["In Si₃N₄, in both HSE06 and r²SCAN, a longer search lowered a few sites of defects in place of N by 2 eV or more, as the network rebonded about them, so these formation energies are the least settled."]}}